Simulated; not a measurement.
{"formula": "Rb3Cr2SnBr9", "space_group": "P-3m1", "property": "band gap", "method": {"name": "HSE06, without phonons or spin–orbit coupling", "program": "The DFT code, with its own PAW data", "known_error": "In our tests on 44 magnetic insulators of 3d metals, HSE06 missed the measured gap, mostly an edge of absorption, by 0.7 eV on average, and was usually too wide."}, "notes": ["HSE06 can hold up moments and open a false gap in a compound that is really a metal, as many with one d electron or a mixed valence are.", "HSE06 with spin–orbit coupling isn't set up here for magnets.", "Spin–orbit coupling, which is left out, may change this gap.", "The remaining notes are on the crystal's structure and ground state.", "r²SCAN+U+rVV10 can choose the wrong magnetic order, or give one to a crystal that really has none."], "caution": "The crystal's structure or ground state is in some doubt; see the notes after the results.", "structure": {"cell": {"a": 7.624, "c": 9.408}, "sites": [["Rb", "1a", 0, 0, 0], ["Rb", "2d", "1/3", "2/3", 0.3258], ["Cr", "2d", "1/3", "2/3", 0.846], ["Sn", "1b", 0, 0, 0.5], ["Br", "3e", 0.5, 0, 0], ["Br", "6i", 0.1738, 0.8262, 0.6801]], "relaxed_in": "r²SCAN+U+rVV10 (U = 1 eV on Cr)", "starting_structure": "a calculated one from the Alexandria database"}, "values": {"band_gap_eV": 0.79, "gap_type": null, "least_direct_gap_eV": null, "band_gap_with_spin_orbit_eV": null, "sizes_of_the_largest_moments_within_atomic_spheres_μB": {"Cr": 3.74}}, "ground_state": {"method": "r²SCAN+U+rVV10", "program": "dft", "energy_above_hull_meV_per_atom": 42, "band_gap_eV": 0.0, "band_gap_with_spin_orbit_eV": 0.0, "magnetic_order": "ferromagnetic"}, "notes_on_the_results": {"notes": ["By itself the majority spin has a gap of 0.79 eV, and the minority spin one of 3.87.", "The band edges were sought over the whole zone, but the least direct gap wasn't.", "HSE06's state is the lowest that the DFT code found in a search among other orbitals, spin states and valences, in the ground state's cell and magnetic order.", "It lies 21 meV per atom below the state that HSE06 reaches without a search, which over the whole zone has no gap, or one under 0.05 eV.", "Its electrons have less symmetry than the structure, which wasn't relaxed in that state.", "A distortion would probably widen the gap.", "The search can miss a lower state, and doesn't try orders of the charges or orbitals that need a larger cell.", "The gap is from a k-mesh of 36 points, and changes by under 1% on one of 96.", "The structure was relaxed as a metal's, since r²SCAN+U+rVV10 leaves it no gap.", "The remaining notes are on the crystal's structure and ground state.", "The Cr ions lie on a symmetry axis and, by a rough count from the net moment, may have their d level partly filled, and no run started from a Jahn–Teller distortion that alternates from ion to ion. So r²SCAN+U+rVV10 could have missed a gap that needs such a distortion, or an order of the orbitals or charges.", "The ground state's Fermi level lies about 0.7 eV above a gap of about 0.6 eV, with 2 electrons between them for every 15 atoms, and about 1.4 eV below a gap of about 0.4 eV, with 2 holes between them for every 15 atoms.", "The crystal comes out as a metal with its U, which suits insulators: a U favours moments, and an order of charges or orbitals that would open a gap can be missed."]}, "run_times": {"this_property": ["HSE06 single point (15 atoms, 36 k-points, spin-polarised): 28 s on 16 vCPUs (Intel Xeon).", "HSE06 search for a lower state of the electrons (15 atoms, 36 k-points, spin-polarised): 22 min on 16 vCPUs (Intel Xeon).", "HSE06 single point with a search for the band edges (15 atoms, 36 k-points, spin-polarised): 5.0 min on 16 vCPUs (Intel Xeon).", "HSE06 single point with a search for the band edges, on a denser k-mesh (15 atoms, 96 k-points, spin-polarised): 13 min on 16 vCPUs (Intel Xeon).", "HSE06 single point, repeated for the band edges of the state without a search (15 atoms, 36 k-points, spin-polarised): 35 s on 16 vCPUs (Intel Xeon).", "HSE06 single point for the band edges of the state without a search (15 atoms, 36 k-points, spin-polarised): 44 s on 16 vCPUs (Intel Xeon).", "Together these used 11 vCPU-hours."]}}